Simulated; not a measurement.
{"formula": "Ag2MnSiS4", "space_group": "I-42m", "property": "altermagnetism and spin splitting", "method": {"name": "r²SCAN", "program": "dft", "known_error": "Its classing of a given order agreed with a second analysis for all 137 antiferromagnets in our tests, so it is as sure as the calculated order and structure."}, "notes": ["In the calculated order, spins are opposed in half of the Mn–Mn pairs at 5.42 Å and in half at 6.98 Å. The real crystal's pattern can be another.", "The remaining notes are on the crystal's structure and ground state.", "r²SCAN can choose the wrong magnetic order, or give one to a crystal that really has none."], "caution": "The crystal's structure or ground state is in some doubt; see the notes after the results.", "structure": {"cell": {"a": 5.419, "c": 11.663}, "sites": [["Ag", "4d", 0, 0.5, 0.25], ["Mn", "2a", 0, 0, 0], ["Si", "2b", 0, 0, 0.5], ["S", "8i", 0.2265, 0.2265, 0.3927]], "relaxed_in": "r²SCAN", "starting_structure": "a calculated one from the Alexandria database"}, "values": {"is_altermagnet": false, "largest_spin_moment_within_a_sphere_μB": 4.23}, "ground_state": {"method": "r²SCAN", "program": "dft", "energy_above_hull_meV_per_atom": 10, "magnetic_order": "antiferromagnetic"}, "notes_on_the_results": {"notes": ["It isn't an altermagnet, since a translation takes one spin's atoms to the other's, which makes the two spins' bands the same at every k-point. None of the orders that were searched is one.", "The remaining notes are on the crystal's structure and ground state.", "Without a U, the gap in r²SCAN of a compound with moments on an open d shell can be several times too narrow."]}}